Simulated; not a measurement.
{"formula": "Ba3Sn2O7", "space_group": "I4/mmm", "property": "point defect", "of": {"defect": "interstitial H"}, "method": {"name": "r²SCAN supercell at one k-point, searched from several starting structures in PBEsol, relaxed in VASP, given its energies by single points in our DFT code, corrected for its size, and set against HSE06's band edges", "program": "VASP 6.6.1 for the supercells' structures, with our DFT code for their energies, our DFT code for the band edges and the permittivity, and pydefect 0.10.1 for the correction", "known_error": "Hydrogen's levels were 0.07 eV from measured ones on average in eight semiconductors, though in wide gaps it came out deep where a shallow state is also seen; formation energies were 0.5 eV off for Schottky and Frenkel pairs, nearly all in halides, and a like calculation of neutral oxygen vacancies was 0.8 eV off. All those tests but the oxygen vacancies' had VASP's energies for the supercells, and not our DFT code's. The cells weren't relaxed again in our DFT code, which would usually change the energies only slightly."}, "notes": ["Charges from +1 to −1 were calculated, in a supercell of 108 atoms whose images lie 12.4 Å apart. There, at one mean-value k-point, away from Γ, VASP relaxed eleven defect structures with PBEsol, and then, with r²SCAN, the best at each charge that the defect held. A relaxation stops, often at its first step in the second functional, once it is predicted to gain under 4 meV more in the first or 8 meV in the second, and that gain is counted. One that runs out of steps may have up to 50 meV left. The size correction (after Kumagai and Oba) uses a static permittivity of 14.0 to 18.8 by axis.", "The remaining notes are on the crystal's structure and ground state.", "The gap in r²SCAN is typically 20 to 30% too narrow, by our tests."], "values": {"host_band_gap_eV": 3.54, "stable_charges": [1, 0, -1], "transition_levels": [{"charges": "+1/0", "above_valence_band_eV": 3.52, "below_conduction_band_eV": 0.02, "kind": "shallow donor"}, {"charges": "0/-1", "above_valence_band_eV": 3.52, "below_conduction_band_eV": 0.02}], "formation_energy_with_fermi_level_at_valence_band_top_eV": {"+1": -1.73, "0": 1.79, "-1": 5.31}, "formation_energy_with_fermi_level_in_mid_gap_eV": 0.04, "growth_for_these_energies": {"favours_the_defect": "most", "chemical_potentials_from_elements_at_0_K_eV": {"H": -0.71}, "in_equilibrium_with": ["H₂ gas at 1000 K and 1 bar"]}}, "structure": {"cell": {"a": 4.148, "c": 21.564}, "sites": [["Ba", "2a", 0, 0, 0], ["Ba", "4e", 0, 0, 0.1853], ["Sn", "4e", 0, 0, 0.4038], ["O", "2b", 0, 0, 0.5], ["O", "4e", 0, 0, 0.3084], ["O", "8g", 0, 0.5, 0.0952]], "relaxed_in": "r²SCAN", "starting_structure": "a calculated one from the Open Quantum Materials Database"}, "ground_state": {"method": "r²SCAN", "program": "our DFT code", "energy_above_hull_meV_per_atom": 0, "magnetic_order": "none"}, "notes_on_the_results": {"notes": ["Aligned by the mean electrostatic potential, HSE06's valence-band top lies 0.83 eV below r²SCAN's, and its conduction-band bottom 0.12 eV above r²SCAN's, whose gap is 2.59 eV with the supercell's settings. These values leave out spin–orbit coupling, which hardly changes the ground state's gap. Unless it is said below, a deep level stays put while those edges move, so its depth changes by that edge's shift.", "The formation energies and levels are from single points in our DFT code with r²SCAN, at the same k-point, on the structures that VASP relaxed: the perfect cell's and the defect's at charges of +1, 0 and −1. The elements' energies are our DFT code's too, as the chemical potentials are. The structures, the spins, the orbitals that decide which states count and the band masses are VASP's. So are r²SCAN's own gap and band edges above.", "The level (+1/0) is shallow: no deeper state of its electron was found by a search that began in PBEsol, and a hydrogen-like model with a calculated band mass of 0.37 free-electron masses binds it by roughly 0.017 eV.", "At a charge of +1, it has 1 O at 0.97 Å. At a charge of −1, it has 4 Ba at 2.43 Å and 4 O at 2.65 Å.", "H₂ is taken as no richer than at 1000 K and 1 bar, and all else is at 0 K. Steam and hydrogen's other gaseous compounds are counted only as solids at 0 K, so in a crystal that hydrogen reduces easily the true formation energy is higher. With the Fermi level less than 1.73 eV above the valence-band top its energy is below zero, so it would form until it had pushed the Fermi level back.", "The level (0/−1) lies so near the conduction-band bottom that the charge −1 may not be stable. Only its likeliest places were calculated, so a lower one may have been missed. Only the nearest neighbours are listed, so longer bonds may be left out. HSE06 often makes so wide a gap too narrow, by a few tenths of an eV or, in the widest, by over 2 eV, so levels may lie further from one edge or both than is given, and one just inside the true gap may be missed. The edges' error also passes into the formation energies of charged states, and of those with a shallow or localised carrier."]}, "run_times": {"this_property": ["Our DFT code, r²SCAN single point, 5 runs: from 6 s (12 atoms, 64 k-points) to 3.4 min (109 atoms, 1 k-point, spin-polarised) on 4 vCPUs (Intel Xeon), summing to 6.5 min.", "Our DFT code, HSE06 single point with band energies (12 atoms, 64 k-points, bands at 1 k-point): 16 min on 16 vCPUs (Intel Xeon).", "Our DFT code, r²SCAN single point with band energies (12 atoms, 147 k-points, bands at 4 k-points): 6 s on 4 vCPUs (AMD EPYC).", "Our DFT code, r²SCAN DFPT Γ-point phonons, permittivity and Born charges with their ground state (12 atoms, 100 k-points, further k-points of its own for the field's response): 27 s on 16 vCPUs (AMD EPYC).", "pydefect, finite-size charge corrections, 12 runs: 2 to 4 s each on 4 vCPUs, summing to 27 s.", "Its runs, timed or not, include those on the perfect crystal, and any on an element, but not those behind its hull of competing phases."]}}